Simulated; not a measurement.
{"reaction": "BiH2(NH2) → BiH + NH3", "what": "Reductive elimination of H–NH2 from amidodihydridobismuth, in the gas", "ligands": {"NH2": "amido"}, "about": "Each species is calculated as one uncharged molecule in vacuum, in its lowest form found, whatever its form in a real solid, liquid or vapour. Molecules are chosen to fill series, and some have never been made.", "series": ["Reductive elimination of H–NH2 from MH2(NH2), in the gas", "Reductive elimination of H–X from BiH2X, in the gas"], "method": {"program": "The DFT code, in Gaussian basis sets, with all electrons and scalar relativity (X2C).", "structures": "Shapes, conformers and spins were searched with the learned potential OrbMol-v2. The lowest few of each spin were then relaxed in PBE0-D3(BJ), which also gave the harmonic vibrations. That used x2c-TZVPPall on C and H, and the energies' basis on other atoms.", "energies": "Single points on those structures, each with a search for lower electronic states, in x2c-TZVPPall (quadruple zeta from K on) with added diffuse functions, and with no counterpoise correction. Open shells are unrestricted, and so is a singlet where that lowers it. Each species has the spin that is lowest in ωB97M-V, which is the main method. ωB97M(2) is a double hybrid.", "CCSD(T)": "On restricted Hartree–Fock orbitals, in x2c-TZVPPall, plus MP2's change on going to x2c-QZVPPall with added diffuse functions. Hf to Hg instead have cc-pwCVTZ-PP and cc-pwCVQZ-PP, with core potentials. The valence is correlated, with any shells just under it, and the rest is frozen. It isn't extrapolated to a complete basis.", "thermal_terms": "An ideal gas at 1 bar, of rigid rotors with PBE0-D3(BJ)'s unscaled harmonic vibrations. The entropy of modes under about 100 cm⁻¹ is damped by Grimme's formula. Only one conformer counts, so entropies and free energies of floppy molecules are rough. All the methods share these terms, and the spin–orbit shift.", "charges_and_bond_orders": "Intrinsic charges and spin populations come from the DFT code's own form of intrinsic atomic orbitals, and bond orders are Wiberg–Mayer indices in similar orbitals.", "spin_orbit_coupling": "Its shift is that of self-consistent two-component PBE0, in a triple-zeta basis with spin–orbit core potentials on heavy atoms. A light degenerate radical has its first-order lowering instead, and a free F, Cl or Br atom has its hydride's shift plus that lowering (an atom's from the DFT code's built-in PBE atom)."}, "check_against_measurements": "This reaction counts as unchecked, as the check had too few cases like it. On 16 measured enthalpies of reductive elimination (of H2, CH4, SiH4 or a halogen, mostly from groups 13 and 14), ωB97M-V is off by a mean of 11 kJ/mol (3.7%), and passes the marks that were set beforehand.", "check_of_the_search": "Of 139 random reactions that were searched again, with 2.5 times the effort and other random starts, 0 of 263 species and 2 of 32 saddles came out over 4 kJ/mol lower. The largest fall in a barrier was 41 kJ/mol (13%). The reaction enthalpies moved by a mean of 0.1 kJ/mol (0.04%). That leaves out 1 whose repeat hadn't ended.", "doubts": ["BiH has a degenerate ground state, whose spin–orbit lowering (about 30 kJ/mol to first order) is treated only roughly, and may be missed in part or wholly. Every method shares that error."], "products_less_reactants": {"enthalpy_at_298_K_kJ_per_mol": {"ωB97M-V": -30.1, "PBE0-D3(BJ)": -25.4, "r²SCAN-D4": -27.2, "ωB97M(2)": -26.8, "CCSD(T)": -29.4}, "agreement": "The 5 values agree on its sign. They span 5 kJ/mol, or 16% of ωB97M-V's.", "its_parts_kJ_per_mol": {"ωB97M-V electronic energy": 7.6, "spin–orbit shift": -45.4, "PBE0-D3(BJ) zero-point energy": 2.6, "heating to 298 K": 5.1}, "PBE0-D3(BJ)_entropy_at_298_K_J_per_mol_K": 112, "ωB97M-V_Gibbs_energy_at_1_bar_kJ_per_mol": {"298 K": -64, "500 K": -86, "700 K": -107}, "D3(BJ)_dispersion's_part_of_PBE0's_value_kJ_per_mol": 5.4}, "barrier": {"path": "One step, in the reactant's spin, in which a hydrogen moves from the centre to the ligand, which leaves. No other mechanism was searched, and one may be faster. No saddle in the product's spin was searched, nor the crossing to it, so the real rate may be higher or lower by powers of ten.", "search": "It's the lowest found in 16 tries with the learned potential OrbMol-v2, refined in PBE0-D3(BJ). It was followed downhill to both sides in PBE0-D3(BJ) too.", "check_against_measurements": "This reaction counts as unchecked, as the check had too few cases like it. A check on 9 measured activation energies (of β-hydride elimination from alkyls of B, Al and Ga, and of the decay of SiH4, Si2H6 and GeH4) missed its marks, as only 5 gave a saddle in PBE0. With ωB97M-V added for such saddles, 9 of the same cases give one, and ωB97M-V is off by a mean of 10 kJ/mol (6.3%), and most on Si2H6, whose saddle lies under its products. Its changes between like molecules are 83% off, and too few are clear for a verdict.", "notes": ["The saddle is a singlet, and leads to products of that spin or to their complex. Reaching the triplet product needs a change of spin, and a saddle in that spin may lie lower."], "from_the_separate_reactants_to_the_saddle_without_tunnelling": {"enthalpy_at_298_K_kJ_per_mol": {"ωB97M-V": 157.1, "PBE0-D3(BJ)": 146.9, "r²SCAN-D4": 144.3, "ωB97M(2)": 155.2, "CCSD(T)": 150.5}, "agreement": "The 5 values agree on its sign. They span 13 kJ/mol, or 8% of ωB97M-V's.", "its_parts_kJ_per_mol": {"ωB97M-V electronic energy": 176.6, "spin–orbit shift": -13.3, "PBE0-D3(BJ) zero-point energy": -6.3, "heating to 298 K": 0.2}, "PBE0-D3(BJ)_entropy_at_298_K_J_per_mol_K": 2, "ωB97M-V_Gibbs_energy_at_1_bar_kJ_per_mol": {"298 K": 156, "500 K": 156, "700 K": 156}, "D3(BJ)_dispersion's_part_of_PBE0's_value_kJ_per_mol": -0.1}, "saddle_in_PBE0-D3(BJ)": {"imaginary_wavenumber_cm⁻¹": 1542, "breaking": [{"bond": "Bi–H", "length_Å": 1.86, "order": 0.72}, {"bond": "Bi–N", "length_Å": 2.328, "order": 0.88}], "forming": [{"bond": "N–H", "length_Å": 1.505, "order": 0.26}], "moving_hydrogen's_intrinsic_charge_e": 0.15, "centre's_intrinsic_charge_e": 0.22, "atoms_Å": "Bi 0.000 0.000 0.000; H 1.855 0.008 -0.136; H -0.016 1.641 -0.710; N 1.675 -0.582 -1.508; H 1.649 -1.582 -1.663; H 1.548 -0.089 -2.382"}}, "rates": {"method": "Transition-state theory for this one path, with no tunnelling or recrossing. It's capped where the step or its reverse would outrun the collisions of hard spheres 5 Å across. No saddle in the product's spin was searched, nor the crossing to it, so the real rate may be higher or lower by powers of ten. It's the forward rate alone, in the high-pressure limit, so a small molecule at a reactor's pressure can be far slower, and a surface far faster. The rates aren't checked against measurements, and an error of 10 kJ/mol changes one 8-fold at 300 °C. The methods share their entropies, whose error can be tenfold too, and isn't in the spread.", "200 °C": {"log10_of_the_rate_per_s": {"ωB97M-V": -4.3, "PBE0-D3(BJ)": -3.1, "r²SCAN-D4": -2.8, "ωB97M(2)": -4.0, "CCSD(T)": -3.5}, "spread_across_methods_in_powers_of_ten": 1.4, "in_ωB97M-V": {"set_by": "the saddle", "ΔH_kJ_per_mol": 157, "log10_of_the_prefactor_of_exp(−ΔH/RT)_per_s": 13.0}}, "300 °C": {"log10_of_the_rate_per_s": {"ωB97M-V": -1.2, "PBE0-D3(BJ)": -0.2, "r²SCAN-D4": 0.0, "ωB97M(2)": -1.0, "CCSD(T)": -0.6}, "spread_across_methods_in_powers_of_ten": 1.2, "in_ωB97M-V": {"set_by": "the saddle", "ΔH_kJ_per_mol": 156, "log10_of_the_prefactor_of_exp(−ΔH/RT)_per_s": 13.1}}, "400 °C": {"log10_of_the_rate_per_s": {"ωB97M-V": 1.0, "PBE0-D3(BJ)": 1.8, "r²SCAN-D4": 2.0, "ωB97M(2)": 1.2, "CCSD(T)": 1.5}, "spread_across_methods_in_powers_of_ten": 1.0, "in_ωB97M-V": {"set_by": "the saddle", "ΔH_kJ_per_mol": 156, "log10_of_the_prefactor_of_exp(−ΔH/RT)_per_s": 13.1}}}, "species": [{"species": "BiH2(NH2)", "name": "amidodihydridobismuth", "formula": "H4BiN", "spin": "singlet", "starts_relaxed": {"by the learned potential": 24, "by DFT, until clearly higher": 3}, "in_PBE0-D3(BJ)": {"bonds_to_the_centre": [{"ligand": "H", "count": 1, "distances_Å": {"Bi–H": 1.787}, "bond_order": 0.97, "relaxed_force_constant_N_per_m": 197, "ligand's_intrinsic_charge_e": -0.11}, {"ligand": "H", "count": 1, "distances_Å": {"Bi–H": 1.804}, "bond_order": 0.94, "relaxed_force_constant_N_per_m": 182, "ligand's_intrinsic_charge_e": -0.14}, {"ligand": "NH2", "count": 1, "distances_Å": {"Bi–N": 2.148}, "bond_order": 0.91, "relaxed_force_constant_N_per_m": 210, "ligand's_intrinsic_charge_e": -0.35}], "angles_degrees": {"H–Bi–H": [89], "H–Bi–N": [92, 98]}, "centre's_charge_e": {"intrinsic": 0.6, "Bader": 1.07}, "dipole_moment_D": 1.32, "highest_filled_level_eV": -7.25, "orbital_gap_eV": 6.3, "zero_point_energy_kJ_per_mol": 98.9, "entropy_at_298_K_J_per_mol_K": 295, "strongest_harmonic_infrared_bands_[cm⁻¹,km/mol]": [[186, 30], [500, 97], [728, 45], [1768, 304], [1828, 249]], "atoms_Å": "Bi 0.000 0.000 0.000; H 1.362 1.021 0.545; H -0.683 1.414 -0.887; N 1.174 -0.823 -1.600; H 0.578 -1.409 -2.175; H 1.516 -0.087 -2.206"}}, {"species": "BiH", "name": "bismuth monohydride", "formula": "HBi", "spin": "triplet", "⟨S²⟩_in_ωB97M-V": 2.005, "spins_tried": ["singlet", "triplet"], "starts_relaxed": {"by the learned potential": 18, "by DFT, until clearly higher": 2}, "in_PBE0-D3(BJ)": {"bonds_to_the_centre": [{"ligand": "H", "count": 1, "distances_Å": {"Bi–H": 1.792}, "bond_order": 0.99, "relaxed_force_constant_N_per_m": 194, "ligand's_intrinsic_charge_e": -0.09}], "centre's_charge_e": {"intrinsic": 0.09, "Bader": 0.29}, "centre's_intrinsic_spin_population": 2.06, "dipole_moment_D": 0.66, "highest_filled_level_eV": -6.15, "orbital_gap_eV": 3.42, "zero_point_energy_kJ_per_mol": 10.8, "entropy_at_298_K_J_per_mol_K": 214, "strongest_harmonic_infrared_bands_[cm⁻¹,km/mol]": [[1811, 232]], "atoms_Å": "Bi 0.000 0.000 0.000; H -0.210 0.771 1.604"}}, {"species": "NH3", "name": "ammonia", "formula": "H3N", "smiles": "N", "spin": "singlet"}], "run_times": ["search over shapes, conformers and spins, with the learned potential OrbMol-v2, 3 runs (2 to 6 atoms): 11 to 25 s each on 4 vCPUs (AMD EPYC).", "PBE0-D3(BJ) relaxations and vibrations, in the DFT code, 3 runs (2 to 6 atoms): 7 to 226 s each on 4 vCPUs (AMD EPYC).", "single points in four functionals, with PBE0's charges and bond orders, in the DFT code, 4 runs (2 to 6 atoms): 15 to 86 s each on 4 vCPUs (AMD EPYC).", "PBE0 single points without and with spin–orbit coupling, in the DFT code, 4 runs (2 to 6 atoms): 3 to 9 s each on 4 vCPUs (AMD EPYC).", "CCSD(T) in a triple-zeta basis, and MP2 in a quadruple-zeta one, in the DFT code, 2 runs (6 atoms): 15 to 17 s each on 8 vCPUs (AMD EPYC).", "CCSD(T) in a triple-zeta basis, and MP2 in a quadruple-zeta one, in the DFT code, 2 runs (2 to 4 atoms): 3 to 8 s each on 4 vCPUs (AMD EPYC).", "search for the saddle point, with the learned potential OrbMol-v2 (6 atoms): 50 s on 4 vCPUs (AMD EPYC).", "PBE0-D3(BJ) saddle search and vibrations, in the DFT code (6 atoms): 224 s on 4 vCPUs (AMD EPYC)."]}